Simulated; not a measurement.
{"formula": "Rb2Se2", "space_group": "P-62m", "property": "surface energy and band edges", "of": {"face": "(0 0 0 1)", "terminations": ["Se, with 3 Rb at 1.20 Å beneath it as cut", "2 Se, with 3 Rb at 1.21 Å beneath it as cut"]}, "method": {"name": "r²SCAN+rVV10 on a slab", "program": "dft"}, "notes": ["The cut breaks 12.1 Rb–Se (3.46 to 3.54 Å) bonds per nm², for the two new faces together.", "The slab's two sides differ, so its energy and stress are their means, and any pair of numbers is in the order of the terminations.", "The slab is bare and stoichiometric. A learned potential (PET-OMat) chose its cut.", "The remaining notes are on the crystal's structure and ground state.", "A real form can lie above another if it is made at high pressure or temperature. DFT can also misrank two forms, as r²SCAN puts rutile above anatase, and hcp Co above bcc.", "The gap in r²SCAN+rVV10 is typically 20 to 30% too narrow, by our tests."], "caution": "Some of these results are doubtful; see the notes after them.", "values": {"mean_surface_energy_J_per_m2": null, "ionisation_energy_eV": null, "electron_affinity_eV": null}, "structure": {"cell": {"a": 9.272, "c": 6.145}, "sites": [["Rb", "3f", 0.3134, 0, 0], ["Rb", "3g", 0.6479, 0, 0.5], ["Se", "2e", 0, 0, 0.3045], ["Se", "4h", "1/3", "2/3", 0.1969]], "relaxed_in": "r²SCAN+rVV10", "starting_structure": "a calculated one from the Materials Project", "slab": {"atoms": 36, "thickness_A": 18.4, "surface_cell": {"a": 9.27, "b": 9.27, "gamma": 120.0}}}, "ground_state": {"method": "r²SCAN+rVV10", "program": "dft", "energy_above_hull_meV_per_atom": 14, "magnetic_order": "none"}, "notes_on_the_results": {"notes": ["As cut, the slab has an electric field inside, from a polar cut or from charge that passes between its sides, and it wasn't relaxed. Another termination of this face needn't have one. Such a field tilts a slab's levels, and makes its energy depend on its thickness. So its figures are unreliable, and none is given as a value.", "The remaining notes are on the crystal's structure and ground state.", "The crystal lies 14 meV per atom above another structure of this formula, one built by analogy with a form of RbTe, in space group Pbam."], "on_the_method": {"known_error": "None applies, since it gives no value."}}, "run_times": {"this_property": ["The learned potential PET-OMat, first guess at the structure, which DFT may not use (12 atoms): 11 s on 4 vCPUs (AMD EPYC).", "The learned potential PET-OMat, screening and relaxations of candidate slabs, 3 runs (at most 128 atoms): from 49 s (1 face) to 4.3 min (11 faces) on 16 vCPUs, summing to 6.8 min.", "r²SCAN+rVV10 single point, 18 runs: from 14 s (12 atoms, 396 k-points) to 6.2 min (120 atoms, 20 k-points, cell with vacuum) on 16 vCPUs (AMD EPYC), summing to 24 min.", "r²SCAN+rVV10 single point, 6 runs: from 16 s (12 atoms, 36 k-points) to 25 s (36 atoms, 2 k-points, cell with vacuum) on 4 vCPUs (AMD EPYC), summing to 1.9 min.", "r²SCAN+rVV10 relaxation in a fixed cell, 6 runs (cell with vacuum): from 22 s (24 atoms, 6 k-points, 5 steps) to 6.9 min (72 atoms, 6 k-points, 16 steps) on 16 vCPUs, summing to 11 min.", "r²SCAN+rVV10 single point with band energies, 3 runs (bands at 14 k-points, cell with vacuum): from 68 s (36 atoms, 12 k-points) to 3.4 min (72 atoms, 8 k-points) on 16 vCPUs (AMD EPYC), summing to 6.0 min.", "r²SCAN+rVV10 single point with band energies, 2 runs (12 atoms, bands at 1 k-point): 13 s (45 k-points) and 16 s (36 k-points) on 4 vCPUs (AMD EPYC).", "HSE06 single point with band energies (12 atoms, 45 k-points, bands at 1 k-point): 24 s on 16 vCPUs (AMD EPYC).", "HSE06 single point, 2 runs (cell with vacuum): 32 s (24 atoms, 4 k-points) and 36 s (36 atoms, 2 k-points) on 16 vCPUs (AMD EPYC).", "Together these used 13 vCPU-hours.", "These runs were for 6 cuts of its faces together."]}}